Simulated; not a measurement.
{"formula": "Ba5In4Te4Se7", "space_group": "Imm2", "property": "relaxed structure and formation energy", "method": {"name": "r²SCAN+rVV10", "program": "dft", "known_error": "On compounds with a large volume per atom in our tests, it missed measured formation enthalpies by 0.06 eV per atom and volumes by 1.7% on average. Its competing phases and elements may have used one too. Put on one zero, their energies agreed within 0.13 meV per atom in nine of ten, but about one magnetic run in fifty ended in another state."}, "notes": ["A learned potential took the relaxation's first steps, and DFT finished it. No distortion of lower symmetry was looked for, except any that an order of spins or orbitals brings, so the crystal may be unstable against one.", "The values with spin–orbit coupling rest on a further run, with no atom moved. All the others leave it out.", "The hull is built from a list of measured and predicted phases of these elements, in the same method. Most of those were relaxed by a learned potential and then loosely by DFT, which in a few left the potential's cell as it was.", "A label such as Ba1 counts that element's sites, in the structure's order.", "The formation energy is relative to bcc Ba, fcc In, trigonal Te and trigonal Se.", "Our list of phases has no other structure of this formula, so none was compared.", "The gap in r²SCAN+rVV10 is typically 20 to 30% too narrow, by our tests."], "structure": {"cell": {"a": 4.471, "b": 39.996, "c": 7.602}, "sites": [["Ba", "2a", 0, 0, 0], ["Ba", "4d", 0, 0.1145, 0.1456], ["Ba", "4d", 0, 0.1877, 0.6453], ["In", "4d", 0, 0.3005, 0.6178], ["In", "4d", 0, 0.444, 0.0077], ["Te", "4d", 0, 0.0907, 0.6391], ["Te", "4d", 0, 0.2409, 0.0494], ["Se", "2b", 0, 0.5, 0.1811], ["Se", "4d", 0, 0.3405, 0.8785], ["Se", "4d", 0, 0.3476, 0.3851], ["Se", "4d", 0, 0.4468, 0.6667]], "relaxed_in": "r²SCAN+rVV10", "before_relaxation": {"source": "a guess, made by putting other elements into another crystal's structure, and relaxing or resizing it with learned potentials", "space_group": "Imm2", "cell": {"a": 4.484, "b": 40.346, "c": 7.678}, "sites": [["Ba", "2a", 0, 0, 0], ["Ba", "4d", 0, 0.1142, 0.1431], ["Ba", "4d", 0, 0.1872, 0.6442], ["In", "4d", 0, 0.3, 0.6175], ["In", "4d", 0, 0.4444, 0.0091], ["Te", "4d", 0, 0.0903, 0.6352], ["Te", "4d", 0, 0.2405, 0.0445], ["Se", "2b", 0, 0.5, 0.1833], ["Se", "4d", 0, 0.3401, 0.8752], ["Se", "4d", 0, 0.3471, 0.3863], ["Se", "4d", 0, 0.447, 0.6697]]}}, "values": {"formation_energy_eV_per_atom": -1.508, "energy_above_hull_meV_per_atom": 1, "cohesive_energy_eV_per_atom": 4.04, "band_gap_eV": 1.45, "gap_is_direct": true, "least_direct_gap_eV": 1.45, "density_g_per_cm3": 5.4, "volume_Å3_per_atom": 33.99, "magnetic_order": "none", "formation_energy_with_spin_orbit_eV_per_atom": -1.506, "band_gap_with_spin_orbit_eV": 1.35, "least_direct_gap_with_spin_orbit_eV": 1.35, "dimensions_of_bonding": 3, "is_polar": true, "nearest_neighbours_Å": {"In–Se": 2.54, "In–Te": 2.81, "Ba–Se": 3.21}, "neighbours": {"Ba1": "6 Se (2 at 3.30 and 4 at 3.34 Å) [BaSe₆ trigonal prism]", "Ba2": "6 Se (2 at 3.32, 2 at 3.35 and 2 at 3.37 Å) and 2 Te at 3.87 and 3.97 Å", "Ba3": "4 Se (2 at 3.21 and 2 at 3.22 Å) and 4 Te (2 at 3.70, 1 at 3.74 and 1 at 3.88 Å)", "In1 and In2": "2 Se at 2.54 to 2.60 Å and 2 Te at 2.81 to 2.83 Å [InSe₂Te₂, with angles of 94 to 121°]", "Te1 and Te2": "2 In at 2.81 to 2.83 Å (104 to 105° apart) and 3 Ba at 3.70 to 3.97 Å", "Se1": "2 In at 2.60 Å (119° apart) and 2 Ba at 3.30 Å", "Se2, Se3 and Se4": "1 In at 2.54 to 2.59 Å and 4 Ba at 3.21 to 3.37 Å"}, "lowest_mixture_of_other_formulas": [{"formula": "Ba4In2Te2Se5", "space_group": "P4/mbm", "share_of_atoms": 0.52, "formation_energy_eV_per_atom": -1.726, "structure_is_from": "the Materials Project"}, {"formula": "Ba2In2Se5", "space_group": "Pbca", "share_of_atoms": 0.27, "formation_energy_eV_per_atom": -1.519, "structure_is_from": "the Materials Project"}, {"formula": "BaIn2Te4", "space_group": "Cccm", "share_of_atoms": 0.21, "formation_energy_eV_per_atom": -0.959, "structure_is_from": "the Materials Project"}], "energy_above_that_mixture_meV_per_atom": 1}, "notes_on_the_results": {"notes": ["Through its 6 Se, Ba1 shares faces with 2 Ba, edges with 2 Ba, and corners with 4 Ba (Ba–Se–Ba 155°) and 8 In. Through its 2 Te and 6 Se, Ba2 shares faces with 4 Ba, edges with 1 Ba and 4 In, and corners with 8 Ba and 2 In. Through its 4 Te and 4 Se, Ba3 shares faces with 4 Ba, edges with 3 In, and corners with 8 Ba and 6 In. Through its 2 Te and 2 Se, In1 shares edges with 5 Ba, and corners with 4 Ba and 2 In (In–Te–In 104°). Through its 2 Te and 2 Se, In2 shares edges with 2 Ba, and corners with 8 Ba and 3 In (In–Te/Se–In 105 to 119°).", "The relaxed crystal is itself among the listed phases, one built by analogy with a form of Ba₅In₄Te₄S₇.", "No moments survive from a start with parallel spins.", "The band gap is direct, at Γ. The valence bands are as high at the zone-boundary point k = (0, 1, 0), to within 0.01 eV. Here k is in the reciprocal axes of the conventional cell."]}, "run_times": {"relaxation_and_ground_state": ["The learned potential PET-MAD, first guess at the structure, which DFT may not use (20 atoms): 14 s on 4 vCPUs (AMD EPYC).", "r²SCAN+rVV10 single point, 2 runs (20 atoms, 15 k-points): 32 s and 75 s (spin-polarised) on 4 vCPUs (AMD EPYC).", "r²SCAN+rVV10 single point (20 atoms, 80 k-points): 25 s on 16 vCPUs (AMD EPYC).", "r²SCAN+rVV10 relaxation (20 atoms, 15 k-points, 6 steps): 16 s on 16 vCPUs (AMD EPYC).", "r²SCAN+rVV10 single point with band energies, 2 runs (20 atoms, 15 k-points): 14 s (bands at 8 k-points) and 29 s (bands at 38 k-points) on 16 vCPUs (AMD EPYC).", "r²SCAN+rVV10+SOC single point with band energies (20 atoms, 15 k-points, bands at 9 k-points): 49 s on 16 vCPUs (AMD EPYC).", "Together these used 44 vCPU-minutes."]}}